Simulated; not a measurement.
{"formula": "Mg3ZnO4", "space_group": "P-43m", "property": "Pockels effect", "method": {"name": "r²SCAN perturbation theory for χ⁽²⁾, the Raman tensors, the Born charges and the vibrations at Γ, in a clamped cell at 0 K and at low optical frequency", "program": "The DFT code, with our own scripts for combining those by Veithen, Gonze and Ghosez's formula", "known_error": "In our tests on ten bulk crystals with gaps over 1.5 eV in r²SCAN, a main entry was typically 16% from the measured one and 0.6 to 1.3 times it, but three or four times off against films of AlN and GaN, and other entries were rougher."}, "notes": ["r is in Voigt's notation, with x, y and z along a, b and c. Symmetry gives the entries that aren't listed, and all change sign in the inverted crystal.", "Each largest value is over all polarisations of the light and directions of the field. The field's sense, which isn't given, is the one that makes r positive, and its parts' signs follow that.", "A field E changes the refractive index n by −n³rE/2.", "A direction in square brackets is a lattice vector's.", "r²SCAN can make the gap of an oxide of Zn far too narrow and the electrons' response too large, as in our tests it made ZnO's d₃₃ three times what Zu et al. (arXiv:2304.14532) measured.", "The remaining notes are on the crystal's structure and ground state.", "The gap in r²SCAN is typically 20 to 30% too narrow, by our tests."], "caution": "The crystal's structure or ground state is in some doubt; see the notes after the results.", "values": {"largest_r_pm_per_V": 1.99, "largest_n3r_pm_per_V": 11.0, "largest_n3r_over_the_permittivity_along_the_field_pm_per_V": 1.75, "of_the_largest_r": {"light_polarised": "along [111]", "field": "along [111]", "electrons_part_pm_per_V": 0.81, "ions_part_pm_per_V": 1.18, "clamped_permittivity_along_the_field": 6.26, "vibrations_that_give_most": [{"frequency_cm-1": 480, "part_pm_per_V": 0.45, "kinetic_energy": "66% on Mg and 34% on O"}, {"frequency_cm-1": 407, "part_pm_per_V": 0.44, "kinetic_energy": "53% on O, 33% on Mg and 14% on Zn"}, {"frequency_cm-1": 527, "part_pm_per_V": 0.39, "kinetic_energy": "64% on O and 36% on Mg"}]}, "r_pm_per_V": {"r41": 1.72}, "electrons_parts_pm_per_V": {"r41": 0.7}, "ions_parts_pm_per_V": {"r41": 1.02}, "refractive_index": 1.767}, "structure": {"cell": {"a": 4.557}, "sites": [["Mg", "3c", 0, 0.5, 0.5], ["Zn", "1a", 0, 0, 0], ["O", "4e", 0.2518, 0.2518, 0.2518]], "relaxed_in": "r²SCAN", "starting_structure": "a calculated one from the Alexandria database"}, "ground_state": {"method": "r²SCAN", "program": "dft", "energy_above_hull_meV_per_atom": 107, "magnetic_order": "none"}, "notes_on_the_results": {"notes": ["The electrons' response keeps r²SCAN's own gap, which is about 3.4 eV on its k-mesh, though a mesh can miss the band edges. The cell is clamped, as above its acoustic resonances, so the part that a piezoelectric strain adds is left out.", "The product n³r is largest for about the same light and field as r.", "The ratio of n³r to the clamped permittivity along the field is largest for about the same light and field as r.", "The remaining notes are on the crystal's structure and ground state.", "Another structure of this formula, one from the Materials Project in space group Pm-3m, lies 85 meV per atom below the crystal."]}, "run_times": {"this_property": ["r²SCAN DFPT Raman tensors and χ⁽²⁾ with their ground state (8 atoms, 4×4×4 k-mesh, 5×5×5 k-mesh for the density and further k-points of its own for the field's response): 20 s on 16 vCPUs (AMD EPYC).", "r²SCAN DFPT Γ-point phonons, permittivity and Born charges with their ground state (8 atoms, 5×5×5 k-mesh, further k-points of its own for the field's response): 24 s on 4 vCPUs (AMD EPYC).", "Together these used 6.9 vCPU-minutes."]}}